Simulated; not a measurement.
{"formula": "GaSb", "space_group": "F-43m", "property": "the optical frequencies, with the atoms that move in each", "method": {"name": "lattice dynamics at Γ, starting from the crystal as relaxed in r²SCAN+rVV10", "program": "our DFT code", "run_in": "r²SCAN+rVV10", "as_run": ["Our DFT code calculated the vibrations at Γ from displacements in r²SCAN+rVV10, for the relaxed crystal."], "in_general": "The harmonic frequencies at the zone centre of the primitive cell are calculated in the ground state's own method and magnetic order, for a metal or an insulator. They leave out the longitudinal shift, anharmonicity and the rest of the zone, so they can't show that a crystal is stable. Against 15 or more crystals' measurements, r²SCAN's and HSE06's highest frequency was typically 2 or 3% off, more if soft. Our DFT code gives the force constants, or VASP the forces on displaced atoms, from which our own scripts take them. The scripts impose the crystal's symmetry and the acoustic sum rule, and find the modes."}, "notes": ["Our DFT code calculated the vibrations at Γ from displacements in r²SCAN+rVV10, for the relaxed crystal."], "values": {"lowest_optical_vibration_at_Γ_in_cm⁻¹": 227, "highest_vibration_at_Γ_without_the_longitudinal_shift_in_cm⁻¹": 227}, "structure": {"cell": {"a": 6.104}, "sites": [["Ga", "4a", 0, 0, 0], ["Sb", "4c", 0.25, 0.25, 0.25]], "relaxed_in": "r²SCAN+rVV10", "starting_structure": "a calculated one from the Materials Project"}, "notes_on_the_results": {"notes": ["Optical vibrations at Γ in cm⁻¹: 227 (×3). Its kinetic energy is 64% Ga and 36% Sb. In a polar crystal these are the transverse frequencies.", "Each element's frequency in cm⁻¹, if one of its atoms moved in every primitive cell, all in step, with the other atoms held, as a root mean square over sites and directions: Ga 181 and Sb 137. The root mean square of all the frequencies at Γ, with the three acoustic ones as zero, is 160 cm⁻¹."]}, "run_times": {"this_calculation": ["Our DFT code, r²SCAN+rVV10 finite-difference Γ-point phonons with their ground state (2 atoms, 9×9×9 k-mesh): 76 s on 4 vCPUs (Intel Xeon)."]}}